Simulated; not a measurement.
{"formula": "Rb2PtH6", "space_group": "Fm-3m", "property": "relaxed structure and formation energy", "method": {"name": "r²SCAN", "program": "dft", "known_error": "On compounds other than oxides and halides in our tests, it missed measured formation enthalpies by 0.06 eV per atom and volumes by 1.6% on average. Its competing phases and elements may have used one too. Put on one zero, their energies agreed within 0.13 meV per atom in nine of ten, but about one magnetic run in fifty ended in another state."}, "notes": ["A learned potential took the relaxation's first steps, and DFT finished it. No distortion of lower symmetry was looked for, except any that an order of spins or orbitals brings, so the crystal may be unstable against one.", "The values with spin–orbit coupling rest on a further run, with no atom moved. All the others leave it out.", "The hull is built from a list of measured and predicted phases of these elements, in the same method. Most of those were relaxed by a learned potential and then loosely by DFT, which in a few left the potential's cell as it was.", "In our tests the cohesive energies of 22 transition metals missed by 0.4 eV per atom on average, and a compound carries its elements' errors in proportion.", "The formation energy leaves out zero-point energy, which matters with so much hydrogen.", "The formation energy is relative to bcc Rb, fcc Pt and H₂ molecules.", "Our list of phases has no other structure of this formula, so none was compared.", "The gap in r²SCAN is typically 20 to 30% too narrow, by our tests.", "With spin–orbit coupling a gap in r²SCAN is usually too narrow, so it needn't be nearer the real one than the gap without."], "values": {"formation_energy_eV_per_atom": -0.473, "energy_above_hull_meV_per_atom": 0, "cohesive_energy_eV_per_atom": 2.83, "band_gap_eV": 4.41, "gap_is_direct": true, "least_direct_gap_eV": 4.41, "density_g_per_cm3": 4.02, "volume_Å3_per_atom": 17.09, "magnetic_order": "none", "formation_energy_with_spin_orbit_eV_per_atom": -0.476, "band_gap_with_spin_orbit_eV": 4.27, "least_direct_gap_with_spin_orbit_eV": 4.27, "dimensions_of_bonding": 3, "is_polar": false, "nearest_neighbours_Å": {"Pt–H": 1.64, "Rb–H": 3.05}, "neighbours": {"Rb": "12 H at 3.05 Å [distorted RbH₁₂ cuboctahedron]", "Pt": "6 H at 1.64 Å [PtH₆ octahedron]", "H": "1 Pt at 1.64 Å and 4 Rb at 3.05 Å"}, "shortest_distances_of_other_pairs_Å": {"Rb–Pt": 3.68}, "lowest_mixture_of_other_formulas": [{"formula": "Rb2PtH4", "space_group": "P4_2/mnm", "share_of_atoms": 0.778, "formation_energy_eV_per_atom": -0.479, "structure_is_from": "the Materials Project"}, {"formula": "H2", "share_of_atoms": 0.222}], "energy_above_that_mixture_meV_per_atom": -101}, "structure": {"cell": {"a": 8.505}, "sites": [["Rb", "8c", 0.25, 0.25, 0.25], ["Pt", "4a", 0, 0, 0], ["H", "24e", 0.193, 0, 0]], "relaxed_in": "r²SCAN", "before_relaxation": {"source": "a calculated one from the Materials Project", "space_group": "Fm-3m", "cell": {"a": 8.522}, "sites": [["Rb", "8c", 0.25, 0.25, 0.25], ["Pt", "4a", 0, 0, 0], ["H", "24e", 0.1927, 0, 0]]}}, "notes_on_the_results": {"notes": ["The relaxed crystal is itself among the listed phases, one from the Materials Project, and the Materials Project or the COD lists a sample in its space group.", "No moments survive from a start with parallel spins.", "The band gap is direct, at X. The valence bands are as high at a point near k = (0.95, 0.19, 0.19), to within 0.01 eV. Here k is in the reciprocal axes of the conventional cell."]}, "run_times": {"relaxation_and_ground_state": ["r²SCAN single point, 3 runs (9 atoms): from 3 s (4×4×4 k-mesh) to 6 s (6×6×6 k-mesh) on 4 vCPUs (AMD EPYC), summing to 15 s.", "r²SCAN relaxation (9 atoms, 4×4×4 k-mesh, 5 steps): 6 s on 4 vCPUs (AMD EPYC).", "r²SCAN single point with band energies, 3 runs (9 atoms, 4×4×4 k-mesh): from 4 s (bands at 17 k-points) to 6 s (bands at 11 k-points) on 4 vCPUs (AMD EPYC), summing to 16 s.", "r²SCAN+SOC single point with band energies (9 atoms, 4×4×4 k-mesh, bands at 9 k-points): 6 s on 4 vCPUs (AMD EPYC).", "r²SCAN+SOC single point with band energies (9 atoms, 4×4×4 k-mesh, with a search for the band edges over many further k-points): 5 s on 16 vCPUs (AMD EPYC).", "Together these used 4.2 vCPU-minutes."]}}